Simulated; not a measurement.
{"material": "amorphous Hf₉₂Te₈ oxide", "family": "optical oxide films and glasses", "design": {"base": "Hf", "second": "Te", "second_percent": 8, "third": null, "third_percent": 0, "fourth": null, "fourth_percent": 0}, "nominal_atomic_percent": {"Hf": 30.67, "O": 66.67, "Te": 2.67}, "method": "One cell of this glass, which learned potentials quenched from the melt and DFT then relaxed. One cell's values scatter about the glass's. Springs kept the hot anions from pairing. So fast a quench leaves more disorder than a real glass has, and the composition may really crystallise or unmix. VASP then calculated the cells in r²SCAN+rVV10 at one k-point, without spin. A cell counts as relaxed if no force is over 0.15 eV/Å. A learned potential proposes how the ions follow a strain or a field, and directions in which it slides are pinned. That can leave one cell's modulus a fifth too high. The moduli are Voigt's averages, an upper bound. Neighbours are counted within 1.32 times the cation's usual distance to its three nearest anions, and their means are over the cations. The mean bond length averages each kind of bond's median. The formation energy is from the elements' crystals and molecules, whose runs had their own cutoff and k-meshes, with no correction. The electrons' responses are plain r²SCAN's. The spectrum is of independent electrons on a finer mesh, with the empty bands raised by HSE06's shift. Tauc's line is fitted where α is 30,000 to 200,000 per cm, and no gap is given where it ends well below the cells' lowest transitions. The index is at 633 nm, from ε∞ in a finite field, with that spectrum's dispersion.", "check_against_measurements": {"summary": "Against measurements on dense films and bulk glasses of oxides and oxynitrides, this method's mean error, and its root-mean-square error in a change, were: density 1% low and 5% (45 cases); Young's modulus 18% low and 21% (29 cases); index 1% high and 3% (34 cases); dielectric constant κ 3% low and 37% (76 cases); Tauc gap 13% low and 23% (31 cases, and 1 with no value). Over amorphous materials of all sorts, they were 1% high and 2% for 50 bond lengths, and 1% high and 13% for 53 coordination numbers. No formation energy or thermal conductivity was compared.", "properties": {"density": {"bar": "met", "least_change_taken_as_resolved": "12%"}, "Young's modulus": {"bar": "missed, with an error in a change of 21% (23% among films), against a bar of 11% and 64% for predicting no change", "least_change_taken_as_resolved": "26%"}, "refractive index": {"bar": "missed, with an error in a change of 4.1% among films, against a bar of 3.5% and 19% for predicting no change", "least_change_taken_as_resolved": "7%"}, "dielectric constant κ": {"bar": "missed, with an error in a change of 37% (45% among films), against a bar of 15% and 90% for predicting no change", "least_change_taken_as_resolved": "57%"}, "Tauc gap": {"bar": "missed, with an error in a change of 23%, against a bar of 9% and 39% for predicting no change", "least_change_taken_as_resolved": "26%"}, "mean bond length": {"bar": "missed, with an error in a change of 2.7% among films, against a bar of 2% and 22% for predicting no change", "least_change_taken_as_resolved": "4%"}, "mean coordination number": {"bar": "missed, with an error in a change of 13% (15% among films), against a bar of 10% and 69% for predicting no change", "least_change_taken_as_resolved": "17%"}}}, "atoms_in_the_cell": {"Hf": 31, "O": 66, "Te": 2}, "density_g_per_cm3": 9.355, "youngs_modulus_gpa": 141.515, "mean_coordination": 6.485, "mean_bond_length_angstrom": 2.11, "formation_energy_ev_per_atom": -3.557, "bulk_modulus_gpa": 126.238, "shear_modulus_gpa": 53.883, "failures": [], "structure_from_the_learned_potential": {"cubic_cell_side_angstrom": 10.729, "positions_angstrom": {"Hf": [[1.884, 6.538, 6.964], [7.489, 0.519, 6.17], [10.54, 10.107, 9.823], [2.532, 8.342, 4.324], [7.258, 3.841, 4.51], [10.154, 10.351, 4.29], [6.687, 0.264, 9.554], [8.55, 8.257, 7.275], [5.28, 6.122, 5.925], [3.02, 6.239, 1.158], [7.343, 5.477, 10.053], [1.595, 3.139, 9.127], [10.632, 2.525, 5.078], [5.091, 9.007, 7.176], [5.692, 9.262, 3.829], [10.496, 4.469, 1.458], [3.517, 0.606, 9.26], [0.289, 8.382, 1.953], [9.311, 2.339, 8.966], [4.117, 0.609, 2.001], [0.952, 1.426, 1.433], [5.533, 8.115, 10.716], [8.992, 7.185, 4.052], [6.437, 6.091, 2.365], [4.193, 5.604, 8.992], [1.038, 5.536, 4.143], [5.129, 3.055, 0.228], [1.544, 10.358, 7.173], [10.504, 6.376, 9.736], [6.252, 3.232, 7.558], [9.365, 4.95, 7.074]], "O": [[8.062, 3.98, 8.537], [7.116, 9.77, 7.801], [2.742, 6.259, 5.08], [4.916, 9.562, 9.2], [8.95, 6.688, 6.023], [10.435, 8.188, 10.673], [9.054, 3.821, 5.4], [3.941, 4.794, 0.214], [8.085, 5.448, 3.42], [6.441, 2.307, 5.683], [8.902, 1.169, 4.983], [0.055, 10.351, 1.111], [1.223, 3.293, 0.631], [2.297, 5.079, 8.43], [4.798, 7.278, 1.832], [8.638, 6.586, 8.669], [1.103, 5.872, 0.475], [6.52, 7.547, 6.681], [1.736, 10.018, 9.153], [1.815, 3.344, 4.959], [4.982, 0.868, 0.143], [7.124, 2.099, 0.081], [7.001, 4.876, 6.341], [4.609, 2.641, 2.124], [10.555, 1.315, 3.21], [2.627, 4.723, 2.804], [10.679, 3.94, 3.381], [1.896, 8.591, 6.257], [6.795, 9.607, 0.211], [5.923, 6.777, 9.268], [8.679, 9.363, 5.512], [5.761, 4.218, 9.328], [7.0, 7.757, 3.577], [10.326, 6.379, 2.531], [1.146, 9.618, 3.44], [5.87, 10.219, 5.569], [9.574, 2.576, 0.999], [2.159, 1.602, 7.953], [2.502, 1.685, 2.956], [7.163, 7.024, 0.711], [4.647, 4.592, 7.111], [0.327, 1.528, 9.8], [9.16, 5.301, 0.23], [0.31, 7.075, 7.987], [4.503, 8.082, 5.115], [0.495, 5.158, 6.122], [2.59, 0.454, 0.65], [9.383, 8.905, 2.962], [3.563, 10.36, 7.208], [8.782, 0.434, 9.816], [10.078, 9.573, 7.881], [5.565, 5.133, 4.099], [5.315, 1.542, 8.442], [0.331, 7.386, 4.614], [3.537, 7.255, 10.257], [3.933, 7.095, 7.455], [7.734, 1.596, 7.86], [0.638, 0.569, 5.645], [10.262, 2.599, 7.232], [3.775, 9.654, 3.2], [6.003, 0.116, 2.682], [7.502, 2.701, 2.87], [3.391, 2.629, 9.877], [10.543, 4.35, 8.967], [2.044, 7.366, 2.576], [6.456, 4.572, 1.026]], "Te": [[8.131, 1.466, 1.639], [3.349, 3.226, 3.785]]}}, "structure_relaxed_by_dft": {"cubic_cell_side_angstrom": 10.67, "positions_angstrom": {"Hf": [[1.753, 6.639, 6.878], [7.47, 0.496, 6.189], [10.516, 10.03, 9.729], [2.541, 8.311, 4.284], [7.17, 3.792, 4.479], [10.133, 10.231, 4.226], [6.663, 0.243, 9.509], [8.647, 8.153, 7.233], [5.152, 6.085, 5.876], [3.015, 6.21, 1.203], [7.296, 5.479, 9.969], [1.562, 3.145, 9.066], [10.571, 2.471, 5.016], [5.092, 8.928, 7.155], [5.681, 9.206, 3.786], [10.403, 4.483, 1.466], [3.51, 0.619, 9.199], [0.308, 8.275, 1.846], [9.237, 2.311, 8.983], [4.099, 0.622, 1.98], [0.937, 1.441, 1.388], [5.482, 8.097, 0.029], [8.952, 7.152, 4.073], [6.418, 6.052, 2.357], [4.109, 5.629, 8.947], [1.075, 5.453, 4.164], [5.119, 3.069, 0.221], [1.562, 10.401, 7.101], [10.533, 6.29, 9.598], [6.164, 3.205, 7.522], [9.273, 4.829, 7.019]], "O": [[7.979, 3.926, 8.5], [7.152, 9.658, 7.78], [2.78, 6.207, 5.109], [4.915, 9.526, 9.167], [8.861, 6.542, 5.984], [10.353, 8.123, 10.517], [8.962, 3.717, 5.36], [3.938, 4.803, 0.227], [8.035, 5.395, 3.423], [6.411, 2.232, 5.665], [8.895, 1.06, 4.994], [0.126, 10.261, 1.062], [1.212, 3.341, 0.609], [2.084, 5.321, 8.543], [4.77, 7.25, 1.891], [8.586, 6.495, 8.608], [1.066, 5.938, 0.554], [6.458, 7.446, 6.627], [1.762, 9.968, 9.078], [1.807, 3.358, 4.941], [4.964, 0.894, 0.14], [7.11, 2.084, 0.061], [6.865, 4.792, 6.295], [4.568, 2.653, 2.122], [10.427, 1.272, 3.124], [2.667, 4.675, 2.829], [10.623, 3.878, 3.366], [1.918, 8.634, 6.195], [6.756, 9.583, 0.286], [5.84, 6.771, 9.222], [8.725, 9.124, 5.408], [5.703, 4.231, 9.264], [7.0, 7.723, 3.521], [10.301, 6.323, 2.631], [1.153, 9.512, 3.355], [5.9, 10.114, 5.544], [9.511, 2.568, 0.948], [2.163, 1.635, 7.871], [2.468, 1.667, 2.95], [7.108, 7.003, 0.702], [4.497, 4.57, 7.117], [0.369, 1.524, 9.754], [9.133, 5.35, 0.211], [0.11, 7.23, 7.836], [4.494, 8.035, 5.057], [0.485, 5.088, 6.156], [2.588, 0.502, 0.612], [9.382, 8.808, 2.883], [3.595, 10.334, 7.164], [8.758, 0.408, 9.804], [10.063, 9.705, 7.729], [5.487, 5.079, 4.041], [5.286, 1.523, 8.4], [0.407, 7.279, 4.778], [3.486, 7.291, 10.267], [3.856, 7.109, 7.419], [7.671, 1.571, 7.87], [0.731, 0.587, 5.489], [10.188, 2.555, 7.209], [3.765, 9.613, 3.154], [5.993, 0.164, 2.69], [7.491, 2.654, 2.855], [3.38, 2.685, 9.779], [10.435, 4.287, 8.929], [2.015, 7.26, 2.632], [6.462, 4.534, 1.014]], "Te": [[8.099, 1.416, 1.625], [3.356, 3.171, 3.803]]}}, "run_times": ["melt and quench on the learned potential PET-MAD-S 1.6 (with VASP's single points, to correct its pressure), 6 runs (99 to 102 atoms): 5,348 to 7,030 s each on 4 vCPUs (AMD EPYC, Intel Xeon).", "r²SCAN+rVV10 relaxation in VASP, 6 runs (99 to 102 atoms): 356 to 1,684 s each on 16 vCPUs (AMD EPYC, Intel Xeon).", "r²SCAN response to a field in VASP, 4 runs (99 to 102 atoms): 1,382 to 2,427 s each on 16 vCPUs (AMD EPYC).", "r²SCAN+rVV10 force constants in VASP, 4 runs (99 to 102 atoms): 652 to 1,104 s each on 16 vCPUs (AMD EPYC, Intel Xeon).", "r²SCAN+rVV10 elastic constants in VASP, 6 runs (99 to 102 atoms): 853 to 1,842 s each on 16 vCPUs (AMD EPYC, Intel Xeon).", "HSE06 levels in VASP, 4 runs (99 to 102 atoms): 235 to 394 s each on 16 vCPUs (AMD EPYC).", "r²SCAN optical spectrum in VASP, 4 runs (99 to 102 atoms): 587 to 990 s each on 16 vCPUs (AMD EPYC, Intel Xeon)."]}